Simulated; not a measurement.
{"formula": "ScMgCuAu", "space_group": "F-43m", "property": "relaxed structure and formation energy", "method": {"name": "r²SCAN", "program": "our DFT code", "known_error": "On alloys and other crystals with few anions or none in our tests, it missed measured formation enthalpies by 0.05 eV per atom and volumes by 1.5% on average. Its competing phases and elements may have used any of our builds. Put on one zero, their energies agreed within 0.13 meV per atom in nine of ten, but about one magnetic run in fifty ended in another state."}, "notes": ["A learned potential took the relaxation's first steps, and DFT finished it. No distortion of lower symmetry was looked for, except any that an order of spins or orbitals brings, so the crystal may be unstable against one.", "The values with spin–orbit coupling rest on a further run, with no atom moved. All the others leave it out. In our tests on six compounds, our DFT code and VASP differed by 0.01 eV per atom on average in the coupling's effect on the formation energy.", "The hull is built from a list of measured and predicted phases of these elements, in the same method. Most of those were relaxed by a learned potential and then loosely by DFT, which in a few left the potential's cell as it was.", "In our tests the cohesive energies of 22 transition metals missed by 0.4 eV per atom on average, and a compound carries its elements' errors in proportion.", "The states at the Fermi level are averaged over about 0.1 eV.", "The formation energy is relative to hcp Sc (ferromagnetic in r²SCAN, unlike the real metal; the moments lower that metal by about 40 meV per Sc atom), hcp Mg, fcc Cu and fcc Au.", "Our list of phases has no other structure of this formula, so none was compared."], "structure": {"cell": {"a": 6.507}, "sites": [["Sc", "4a", 0, 0, 0], ["Mg", "4b", 0.5, 0.5, 0.5], ["Cu", "4c", 0.25, 0.25, 0.25], ["Au", "4d", 0.75, 0.75, 0.75]], "relaxed_in": "r²SCAN", "before_relaxation": {"source": "a calculated one from the Open Quantum Materials Database", "space_group": "F-43m", "cell": {"a": 6.55}, "sites": [["Sc", "4a", 0, 0, 0], ["Mg", "4b", 0.5, 0.5, 0.5], ["Cu", "4c", 0.25, 0.25, 0.25], ["Au", "4d", 0.75, 0.75, 0.75]]}}, "values": {"formation_energy_eV_per_atom": -0.501, "energy_above_hull_meV_per_atom": 30, "cohesive_energy_eV_per_atom": 3.76, "band_gap_eV": 0.0, "states_at_fermi_level_per_eV_per_atom": 0.52, "unenhanced_sommerfeld_coefficient_mJ_per_K2_per_mol_of_atoms": 1.22, "density_g_per_cm3": 7.95, "volume_Å3_per_atom": 17.22, "magnetic_order": "none", "formation_energy_with_spin_orbit_eV_per_atom": -0.519, "band_gap_with_spin_orbit_eV": 0.0, "states_at_fermi_level_with_spin_orbit_per_eV_per_atom": 0.52, "dimensions_of_bonding": 3, "is_polar": false, "nearest_neighbours_Å": {"Mg–Cu": 2.82, "Sc–Au": 2.82, "Sc–Cu": 2.82}, "neighbours": {"Sc": "4 Cu at 2.82 Å, 4 Au at 2.82 Å and 6 Mg at 3.25 Å", "Mg": "4 Cu at 2.82 Å, 4 Au at 2.82 Å and 6 Sc at 3.25 Å", "Cu": "4 Sc at 2.82 Å, 4 Mg at 2.82 Å and 6 Au at 3.25 Å", "Au": "4 Sc at 2.82 Å, 4 Mg at 2.82 Å and 6 Cu at 3.25 Å"}, "lowest_mixture_of_other_formulas": [{"formula": "ScMgAu", "space_group": "Pnma", "share_of_atoms": 0.375, "formation_energy_eV_per_atom": -0.667, "structure_is_from": "OQMD"}, {"formula": "ScMgCu4", "space_group": "F-43m", "share_of_atoms": 0.375, "formation_energy_eV_per_atom": -0.226, "structure_is_by_analogy": true}, {"formula": "ScMgAu2", "space_group": "Fm-3m", "share_of_atoms": 0.25, "formation_energy_eV_per_atom": -0.781, "structure_is_from": "the Materials Project"}], "energy_above_that_mixture_meV_per_atom": 30}, "notes_on_the_results": {"notes": ["No lower state came from starting with parallel or opposed spins."]}, "run_times": {"relaxation_and_ground_state": ["The learned potential PET-MAD, first guess at the structure, which DFT may not use (4 atoms): 13 s on 4 vCPUs (AMD EPYC).", "Our DFT code, r²SCAN single point, 7 runs: from 5 s (4 atoms, 8×8×8 k-mesh, light settings) to 15 s (8 atoms, 256 k-points, spin-polarised, light settings) on 4 vCPUs (AMD EPYC), summing to 61 s.", "Our DFT code, r²SCAN relaxation, 2 runs (4 atoms, 4 steps): 9 s (8×8×8 k-mesh) and 13 s (15×15×15 k-mesh) on 4 vCPUs (AMD EPYC).", "Our DFT code, r²SCAN single point with band energies (4 atoms, 9×9×9 k-mesh, bands at 108 k-points): 8 s on 4 vCPUs (AMD EPYC).", "Our DFT code, r²SCAN single point with density of states (4 atoms, 2,000 k-points): 17 s on 4 vCPUs (AMD EPYC).", "Our DFT code, r²SCAN+SOC single point with density of states (4 atoms, 2,000 k-points): 10 s on 16 vCPUs (AMD EPYC).", "Together these used 11 vCPU-minutes."]}}